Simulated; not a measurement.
{"formula": "K2CdO2", "space_group": "Pbcn", "property": "spin–orbit splittings at the band edges", "method": {"name": "r²SCAN with spin–orbit coupling", "program": "dft", "known_error": "In our tests on 11 semiconductors with no atom heavier than tellurium, r²SCAN's split-off energies were typically 5% under the measured ones (in Carrier and Wei, arXiv:cond-mat/0403409), while its gaps are usually too narrow, and its spin splittings have had only one test against measurement (Sakano et al., arXiv:1205.3005)."}, "notes": ["The bands, and so the gap, were made self-consistent with spin–orbit coupling, with no atom moved.", "The crystal has an inversion, which with time reversal keeps every level twofold, so no band's spins are split.", "Coordinates of k are in the reciprocal axes of the conventional cell.", "The remaining notes are on the crystal's structure and ground state.", "The gap of an oxide of Zn, Cd, In or tetravalent Sn in r²SCAN is often half the real one."], "caution": "The crystal's structure or ground state is in some doubt; see the notes after the results.", "structure": {"cell": {"a": 9.974, "b": 6.173, "c": 6.196}, "sites": [["K", "8d", 0.1554, 0.102, 0.1087], ["Cd", "4c", 0, 0.5388, 0.25], ["O", "8d", 0.0992, 0.3003, 0.4794]], "relaxed_in": "r²SCAN", "starting_structure": "a measured one from the Crystallography Open Database"}, "values": {"r²SCAN_gap_without_the_coupling_eV": 1.83, "r²SCAN_gap_with_the_coupling_eV": 1.83, "valence_top_at": "zone-boundary point k = (0.5, 0.5, 0)", "conduction_bottom_at": "Γ", "valence_spin_splitting_meV": 0, "valence_spin_splitting_coefficient_α_eV_Å": 0, "conduction_spin_splitting_meV": 0, "conduction_spin_splitting_coefficient_α_eV_Å": 0}, "ground_state": {"method": "r²SCAN", "program": "dft", "energy_above_hull_meV_per_atom": 0, "magnetic_order": "none"}, "notes_on_the_results": {"notes": ["Without the coupling, neither edge is a threefold level that lies clear of the other bands, so no split-off energy is given.", "The remaining notes are on the crystal's structure and ground state.", "Learned potentials relaxed some other structures of this formula and put them higher, and DFT didn't calculate them, so one may still be lower."]}, "run_times": {"this_property": ["r²SCAN+SOC single point with band energies (20 atoms, 24 k-points, with a search for the band edges over many further k-points): 23 s on 16 vCPUs (AMD EPYC)."]}}